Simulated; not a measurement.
{"formula": "Be3Mn4Ge3O12Se", "space_group": "P-43n", "property": "Bader charges", "method": {"name": "r²SCAN+U (U = 1.7 eV on Mn), with Bader's analysis of the density", "program": "our DFT code", "known_error": "In our tests on over 100 crystals, our DFT code's and VASP's mean charges of an element differed by 0.01 e in the median, and by about 0.3 e at most, in perchlorates, where our DFT code's match a calculation with all the electrons."}, "notes": ["A Bader charge is not an oxidation state: in a salt it's usually smaller, and in an alloy it also counts how the atoms share the space.", "Our own script averages the atoms' charges, and gives any maximum of the density on a bond between two like atoms of a non-metal or metalloid to those atoms.", "The remaining notes are on the crystal's structure and ground state.", "In our tests on oxides, the gap in r²SCAN with a U missed measured ones by 0.5 eV on average, and was about as often too wide as too narrow.", "r²SCAN+U can choose the wrong magnetic order, or give one to a crystal that really has none."], "values": {"mean_charges_e": {"Be": 1.77, "Mn": 1.45, "Ge": 2.48, "O": -1.44, "Se": -1.21}, "mean_basin_volumes_Å3": {"Be": 1.4, "Mn": 13.2, "Ge": 7.9, "O": 15.7, "Se": 39.9}}, "structure": {"cell": {"a": 8.516}, "sites": [["Be", "6c", 0.25, 0.5, 0], ["Mn", "8e", 0.1738, 0.1738, 0.1738], ["Ge", "6d", 0.25, 0, 0.5], ["O", "24i", 0.0882, 0.3533, 0.6361], ["Se", "2a", 0, 0, 0]], "relaxed_in": "r²SCAN+U (U = 1.7 eV on Mn)", "starting_structure": "a calculated one from the Materials Project"}, "ground_state": {"method": "r²SCAN+U", "program": "our DFT code", "energy_above_hull_meV_per_atom": 0, "magnetic_order": "antiferromagnetic"}, "run_times": {"this_property": ["Our DFT code, r²SCAN+U single point with Bader charges (46 atoms, 54 k-points, spin-polarised): 67 s on 16 vCPUs (AMD EPYC)."]}}